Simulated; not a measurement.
{"formula": "La2Pd4Al3Sn", "space_group": "P-4m2", "property": "optical response and colour of a metal", "method": {"name": "r²SCAN", "program": "dft", "known_error": "In our tests on 21 metals, its reflectance near 633 nm missed the measured one by 4 percentage points in the median, but by 19 to 28 in copper, TiN and AuAl₂, and in an earlier test by 38 in VN."}, "notes": ["The spectrum is that of independent particles, without local fields or spin–orbit coupling. The free electrons' damping isn't calculated, but taken as 0.1 eV. The transitions between bands are smeared by 0.1 eV, and their lifetimes, which would smooth peaks and dips, are left out.", "A reflectance is a flat surface's at normal incidence, and the colour is that of its mirror reflection in daylight. They and ε are means over polarisations. The film is free-standing and has that mean ε, and the sunlight is AM1.5G. The sphere is far smaller than the wavelength, and a value for a range is a mean over photon energy. The dip is the lowest clear local minimum from 390 to 750 nm, and its place is only rough.", "r²SCAN misplaces the f levels of La, so the transitions from or to them are unreliable.", "The lowest plasmon is taken as the first energy at which ε₁ rises through zero with an ε₂ under 2, or under 5 if that zero is sharp. The strongest peak of energy loss can lie far higher. Over 8 eV ε₁ often grazes zero, so the plasmon can be many eV wide, and another zero could have counted. Its energy hasn't been tested against measurement."], "values": {"unscreened_plasma_energy_of_free_electrons_eV": 4.23, "least_unscreened_plasma_energy_over_polarisations_eV": 2.93, "polarisation_of_plasmon_and_onset": "across c", "lowest_plasmon_eV": 12.16, "interband_onset_eV": null, "reflectance_percent": {"450 nm": 46, "550 nm": 60, "633 nm": 67, "650 nm": 67}, "permittivity_at_633_nm": {"ε1": -9.7, "ε2": 13}, "dip_in_reflectance": {"wavelength_nm": 400, "reflectance_percent": 30}, "interband_ε2": {"0.5 eV": 84, "0.75 eV": 57, "1 eV": 36, "1.25 eV": 26, "1.5 eV": 19, "2 eV": 12, "3 eV": 5.3, "5 eV": 6.5}, "plasmonic_quality_−ε1/ε2_at_633_nm": 0.73, "colour_CIELAB": {"L*": 82, "a*": -1, "b*": 14, "C*": 14}, "sunlight_absorbed_by_an_opaque_piece_percent": 36, "daylight_through_a_10_nm_film_percent": 38, "width_of_hyperbolic_range_eV": 0.0, "absorption_of_a_small_sphere_in_water_um2_per_um3": {"400 to 700 nm": 30, "700 to 1350 nm": 5.1}, "mean_interband_ε2_from_800_to_2500_nm": 42}, "structure": {"cell": {"a": 4.479, "c": 10.191}, "sites": [["La", "2g", 0, 0.5, 0.2438], ["Pd", "1a", 0, 0, 0], ["Pd", "1b", 0.5, 0.5, 0], ["Pd", "2g", 0, 0.5, 0.6407], ["Al", "1c", 0.5, 0.5, 0.5], ["Al", "2g", 0, 0.5, 0.8851], ["Sn", "1d", 0, 0, 0.5]], "relaxed_in": "r²SCAN", "starting_structure": "a calculated one from the Alexandria database"}, "ground_state": {"method": "r²SCAN", "program": "dft", "energy_above_hull_meV_per_atom": 44, "magnetic_order": "none"}, "notes_on_the_results": {"notes": ["The free electrons' plasma energy is 4.23 eV (4.7 across c and 2.9 along c). The plasmon is given for light polarised across c, where the crystal conducts best. That polarisation's ε₁ first rises through zero at 3.05 eV, but with an ε₂ of 4.9 that is too damped to count as a plasmon. With such a loss a zero counts only if its width is under a fifth of its energy, and this one's width is 1.05 eV. The lowest zero that is sharp, or has little loss, is the plasmon at 12.16 eV.", "Up to 8 eV, the mean ε₂ of the transitions between bands has a local peak of 8.9 at 4.2 eV. For light polarised across c, the ε₂ of the transitions between bands is already over 1 at 0.3 eV, the lowest energy that is looked at, so no onset is given. A clear window, in which it stays under 1 just above the plasmon, is looked for only where the plasmon lies under 5 eV.", "At 633 nm, depending on the polarisation, it reflects 65% across c and 69% along c, a contrast of 4 points.", "Between 0.5 and 5 eV, a small sphere of it in water absorbs with its most prominent peak at 2.82 eV, where its cross-section for each volume is 51 μm² per μm³ and ε is −2.5 + 4.9i for the polarisation that absorbs most. By 5 eV that cross-section has risen further, to 68. The sphere's plasmon needs ε₁ near −3.5 and a small ε₂.", "From 5.11 eV to 5.68 eV, ε₁ is negative for one polarisation and positive for another, and that is the widest of several such stretches. But to count as hyperbolic it has to be larger in size than ε₂ in both, and no such range is 0.05 eV wide. Within that stretch it comes nearest at 5.52 eV, where ε is 0.50 + 6.3i across c and −1.7 + 6.9i along c."]}, "run_times": {"this_property": ["r²SCAN single point with independent-particle optics (10 atoms, 294 k-points, 147-point k-mesh for the optics, 166 bands, k·p interpolation between the k-points): 1.8 min on 4 vCPUs (AMD EPYC)."]}}